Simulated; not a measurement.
{"material": "P6₃mc BeO(10-10) on Fm-3m TiN(100)", "what": "A dielectric film's permittivity, and the inverse capacitance of its ideal interface, calculated in r²SCAN+rVV10", "check_against_measurements": "The interface capacitance from this method failed its check against measurements, so it is only an ideal, abrupt interface's and shouldn't be taken for a real device's. On six measured capacitors it did worse than guessing, being about 60 m²/F too low for two of amorphous Al₂O₃, for which sapphire stood in, and from 7 too low to 9 too high for the others. The permittivities were far better than guessing, but also missed the bars that were set beforehand: the static one through a few crystals with soft modes, and the electronic one narrowly.", "cell": {"method": "Both lattices are from r²SCAN+rVV10 in VASP, and the electrode is strained to fit the film. This is the pair's smallest fit, whose faces needn't be those that would grow. The learned potential PET-MAD, with D3's dispersion, relaxed 32 placings and chose the endings and how the two lie. r²SCAN+rVV10 in our DFT code then relaxed the stack to 0.01 eV/Å, within any symmetry that it nearly had, and with the electrode's last 3 Å held where that potential left it. The DFT runs have no spin. It wasn't searched for unstable modes, and nothing tests whether the two would react.", "film": {"bulk_lattice_lengths_A": [2.689, 2.689, 4.366], "atoms": 120, "thickness_between_outer_atoms_A": 21.8, "plane_at_the_interface_before_relaxing": "3 Be and 3 O"}, "electrode": {"bulk_lattice_lengths_A": [4.233, 4.233, 4.233], "atoms": 40, "thickness_between_outer_atoms_A": 8.8, "plane_at_the_interface_before_relaxing": "4 Ti and 4 N", "strain_in_the_plane": "+3.2% and −4.7%"}, "shortest_distance_across": "1.94 Å, from the electrode's N to the film's Be"}, "definitions": "The permittivity is along the film's normal. For a film of thickness t, 1/C per area is t/(ε ε₀) plus this one interface's inverse capacitance, and a capacitor's other interface adds its own. t counts from where the film would begin if all its atoms had the density of its middle, and each Å by which that plane is moved into the film adds 11.29/ε m²/F. A negative value only means that the film acts thinner than t. The added oxide thickness is the same quantity in Å of SiO₂. The electrode's imperfect screening is included. A small part of that, the Fermi level's rise within its bands, was worked out from its levels outside the program. Here t counts from 1.16 Å above the electrode's highest atom. Our DFT code's own output counts t from the input's dielectric_boundary, midway between the two sides, and lacks that small part, so it prints another value.", "with_relaxed_ions": {"method": "r²SCAN+rVV10, on 6×3 k-points with 0.15 eV of Gaussian smearing. A charged sheet over the film draws in 3×10¹² electrons per cm², and the values come from a straight line through the potential's change in the film. The ions relax in its field, at 0 K, with the film free along its normal and in shear but clamped in its plane. Constant forces cancel those that the first relaxation left.", "program": "Our DFT code (PAW, 500 eV)", "known_error": "The permittivity was a median of 4% from measurements at room temperature, on 39 crystals, but four of the five measured above 30 came out 18 to 110% too high. The inverse capacitance failed its check, and in trials on about 40 stacks a thicker film, a tighter relaxation or an electrode's finer k-mesh moved it by up to 0.8 m²/F, but for one that then fell into another structure.", "errors_from_the_lines_bend_and_any_leak_alone": {"permittivity": 0.04, "inverse_capacitance_m2_per_F": 0.1}, "static_permittivity": 6.71, "inverse_interface_capacitance_m2_per_F": -1.4, "added_oxide_thickness_A": -0.5}, "with_frozen_ions": {"method": "r²SCAN+rVV10, on 6×3 k-points with 0.15 eV of Gaussian smearing. A charged sheet over the film draws in 3×10¹² electrons per cm², and the values come from a straight line through the potential's change in the film. The ions are frozen.", "program": "Our DFT code (PAW, 500 eV)", "known_error": "The permittivity was 5% too high on average, against 36 measured crystals. This inverse capacitance wasn't compared with measurements. A k-mesh twice as fine moved it by up to 0.3 m²/F on ten electrodes. VASP repeated it within 0.5 on five of the six stacks that had a value in both codes.", "errors_from_the_lines_bend_and_any_leak_alone": {"permittivity": 0.003, "inverse_capacitance_m2_per_F": 0.05}, "electronic_permittivity": 2.95, "inverse_interface_capacitance_m2_per_F": 2.0, "added_oxide_thickness_A": 0.7}, "bulk_crystal": {"method": "The dielectric response of the film's bulk crystal in r²SCAN+rVV10, along the film's normal, at 0 K and in a fixed cell", "program": "our DFT code", "known_error": "Against measurements, the electronic value was 5% too high on average (41 crystals). The static one was a median of 5% off (43), but up to 60% too high where a mode is soft, and over three times too high in rutile.", "pressure_at_this_lattice_GPa": -0.4, "static_permittivity": 6.71, "electronic_permittivity": 2.95}, "structure": {"about": "As relaxed above. The first 120 atoms are the film's.", "cell_in_the_plane_A": [[0.0, 4.366], [-8.066, 0.0]], "symbols": "Be O Be O Be O Be O Be O Be O Be O Be O Be O Be O Be O Be O Be O Be O Be O Be O Be O Be O Be O Be O Be O Be O Be O Be O Be O Be O Be O Be O Be O Be O Be O Be O Be O Be O Be O Be O Be O Be O Be O Be O Be O Be O Be O Be O Be O Be O Be O Be O Be O Be O Be O Be O Be O Be O Be O Be O Be O Be O Be O Be O Ti N Ti N Ti N Ti N Ti N Ti N Ti N Ti N Ti N Ti N Ti N Ti N Ti N Ti N Ti N Ti N Ti N Ti N Ti N Ti N", "positions_A": "-4.03 4.25 38.24; -4.03 2.77 38.46; -2.69 2.22 37.83; -2.69 0.56 37.76; -2.69 4.38 36.13; -2.69 2.75 36.16; -4.03 2.22 35.41; -4.03 0.57 35.40; -4.03 4.39 33.83; -4.03 2.75 33.84; -2.69 2.22 33.07; -2.69 0.57 33.07; -2.69 4.40 31.51; -2.69 2.75 31.51; -4.03 2.21 30.74; -4.03 0.57 30.74; -4.03 4.40 29.19; -4.03 2.75 29.19; -2.69 2.21 28.41; -2.69 0.57 28.41; -2.69 4.40 26.86; -2.69 2.75 26.86; -4.03 2.22 26.08; -4.03 0.57 26.08; -4.03 4.40 24.53; -4.03 2.75 24.53; -2.68 2.22 23.76; -2.68 0.57 23.76; -2.68 4.40 22.21; -2.68 2.75 22.20; -4.03 2.21 21.45; -4.03 0.57 21.46; -4.03 0.04 19.91; -4.03 2.75 19.90; -5.41 2.21 19.18; -5.40 0.58 19.18; -2.69 0.05 17.59; -2.68 2.77 17.61; -4.03 2.11 17.26; -4.03 0.64 17.04; -1.34 4.25 38.24; -1.34 2.77 38.46; 0.00 2.22 37.83; 0.00 0.56 37.76; 0.00 4.38 36.13; 0.00 2.75 36.16; -1.34 2.22 35.41; -1.34 0.57 35.40; -1.34 4.39 33.83; -1.34 2.75 33.84; 0.00 2.22 33.07; 0.00 0.57 33.07; 0.00 4.40 31.51; 0.00 2.75 31.51; -1.34 2.21 30.74; -1.34 0.57 30.74; -1.34 4.40 29.19; -1.34 2.75 29.19; 0.00 2.21 28.41; 0.00 0.57 28.41; 0.00 4.40 26.86; 0.00 2.75 26.86; -1.34 2.22 26.09; -1.34 0.57 26.09; -1.34 4.40 24.54; -1.34 2.75 24.54; 0.00 2.21 23.76; 0.00 0.57 23.77; 0.00 4.40 22.22; 0.00 2.75 22.22; -1.32 2.21 21.43; -1.33 0.57 21.43; -1.31 0.04 19.86; -1.30 2.75 19.86; -2.65 2.21 19.18; -2.66 0.58 19.18; -8.06 0.05 17.36; -8.06 2.74 17.29; -1.48 2.17 16.68; -1.43 0.58 16.75; -6.72 4.25 38.24; -6.72 2.77 38.46; -5.38 2.22 37.83; -5.38 0.56 37.76; -5.38 4.38 36.13; -5.38 2.75 36.16; -6.72 2.22 35.41; -6.72 0.57 35.40; -6.72 4.39 33.83; -6.72 2.75 33.84; -5.38 2.22 33.07; -5.38 0.57 33.07; -5.38 4.40 31.51; -5.38 2.75 31.51; -6.72 2.21 30.74; -6.72 0.57 30.74; -6.72 4.40 29.19; -6.72 2.75 29.19; -5.38 2.21 28.41; -5.38 0.57 28.41; -5.38 4.40 26.86; -5.37 2.75 26.86; -6.72 2.22 26.09; -6.72 0.57 26.09; -6.72 4.40 24.54; -6.72 2.75 24.54; -5.38 2.22 23.76; -5.38 0.57 23.76; -5.39 4.40 22.21; -5.39 2.75 22.20; -6.74 2.21 21.43; -6.74 0.57 21.43; -6.75 0.04 19.86; -6.76 2.75 19.86; -8.06 2.20 19.01; -8.06 0.56 19.02; -5.37 0.05 17.59; -5.38 2.77 17.61; -6.58 2.17 16.68; -6.63 0.58 16.75; -6.05 0.34 6.20; -6.05 2.53 6.00; -6.05 2.53 8.21; -6.05 0.34 8.20; -6.05 0.34 10.31; -6.05 2.53 10.34; -6.05 2.53 12.46; -6.05 0.34 12.46; -6.07 0.34 14.60; -6.07 2.53 14.85; -2.01 0.34 6.20; -2.01 2.53 6.00; -2.01 2.53 8.21; -2.01 0.34 8.20; -2.02 0.34 10.31; -2.02 2.53 10.34; -2.02 2.53 12.46; -2.02 0.34 12.46; -1.99 0.34 14.60; -1.99 2.53 14.85; -8.06 2.53 6.20; -8.06 0.35 6.00; -8.06 0.34 8.21; -8.06 2.53 8.20; -8.06 2.53 10.32; -8.06 0.34 10.31; -8.06 0.35 12.41; -8.06 2.53 12.42; -8.06 2.56 14.40; -8.06 0.34 14.44; -4.03 2.53 6.20; -4.03 0.35 6.00; -4.03 0.34 8.21; -4.03 2.53 8.20; -4.03 2.52 10.33; -4.03 0.34 10.31; -4.03 0.34 12.43; -4.03 2.52 12.45; -4.03 2.53 14.43; -4.03 0.33 14.47"}, "run_times": ["structure search with the learned potential PET-MAD and D3 (160 atoms): 237 s on 16 vCPUs (Intel Xeon).", "r²SCAN+rVV10 relaxation of the stack in our DFT code (160 atoms): 233 s on 16 vCPUs (AMD EPYC).", "r²SCAN+rVV10 gating of the stack with frozen ions in our DFT code (160 atoms): 290 s on 16 vCPUs (AMD EPYC).", "r²SCAN+rVV10 gating of the stack with relaxed ions in our DFT code (160 atoms): 619 s on 32 vCPUs (AMD EPYC).", "r²SCAN+rVV10 dielectric response of the bulk crystal in our DFT code (4 atoms): 13 s on 16 vCPUs (AMD EPYC)."]}